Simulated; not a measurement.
{"material": "R-3m Bi₃Se₄(0001) on P6/mmm LaCu₂(0001)", "family": "joints between two conductors", "design": {"substrate": "LaCu2", "film": "Bi3Se4", "fit": 1}, "method": "One abrupt interface between two stoichiometric slabs in vacuum, at 0 K, with the film strained to the substrate. Indices are on the axes of each space group's standard setting. Each crystal was relaxed beforehand in r²SCAN+rVV10 in VASP. The learned potential PET-MAD ranked its faces and endings, and with D3 chose the arrangement, and but for magnetic metals and some other magnets set the film's thinning and inner displacements and each slab's far face, which DFT holds as they are. r²SCAN+rVV10 in our DFT code (PAW, 480 eV, dipole correction) relaxed up to 6 Å on each side of the interface, and the same atoms of each slab alone, for up to three pairs of endings. The values are those of the pair with the highest work of separation less the cost of its two cuts, which is the potential's less what the bare slabs gain in DFT.", "check_against_measurements": {"summary": "The works were compared with published values for 30 pairs. The 6 pairs of solid elements, whose values rest on estimated surface energies, were 0.27 J/m² off (root mean square), but the 24 of a metal on a carbide, nitride or boride, mostly measured as liquid drops and then raised by 28% (the median by which the solid metals' calculated surface energies exceed their liquids' measured surface tensions), were 1.3 J/m² too high on average, and their differences hardly beat predicting none (1.15 against 1.26 J/m²). The work functions of 41 faces, nearly all of elements, were 0.31 eV off, and 0.11 eV too low on average. Works between other compounds, and the distance, are unchecked. About a fifth of the library was added after this comparison: most of its magnets, ordered alloys and semimetals, every crystal of over 24 atoms, and those with Pr, Nd or a noble gas.", "properties": {"work of separation": {"bar": "missed, with an error in a change of 1.18 J/m², against a bar of 0.45 and 1.44 for predicting no change", "least_change_taken_as_resolved": "1.45 J/m²"}, "contact potential": {"bar": "missed, with an error in a change of 0.41 eV, against a bar of 0.30 and 0.82 for predicting no change", "least_change_taken_as_resolved": "0.45 eV"}}}, "warnings": ["Nothing tests how far the two crystals would react in time, or whether this interface could be grown. Other faces, endings or oxygen contents can give very different values."], "caution": "Some of these results are doubtful; see the notes after them.", "substrate": {"formula": "LaCu2", "space_group": "P6/mmm", "lattice_lengths_A": [4.283, 4.283, 3.848], "face": "(0001)", "cells_in_the_ending": 1, "outer_planes_before_relaxing": "La, Cu₂ at 1.9 Å", "on_the_relaxed_bare_face": "each element's outermost atom lies at a depth of 0.0 Å for La and 1.6 Å for Cu", "bare_work_function_eV": 2.76}, "film": {"formula": "Bi3Se4", "space_group": "R-3m", "lattice_lengths_A": [4.327, 4.327, 37.874], "face": "(0001)", "cells_in_the_ending": 1, "outer_planes_before_relaxing": "Se, Bi at 1.4 Å", "on_the_relaxed_bare_face": "each element's outermost atom lies at a depth of 0.0 Å for Se and 1.4 Å for Bi", "note": "The lattice lengths are the unstrained crystal's, and the bare levels the strained film's.", "bare_work_function_eV": 4.68}, "fit": "1 cell of Bi₃Se₄(0001) on 1 of LaCu₂(0001), with [11-20] along [11-20], in 15.9 Å² and 16 atoms; the film is strained by −1.0% and −1.0% in the plane and +1.7% along its normal", "values": {"work_of_separation_J_per_m2": 2.12, "shortest_distance_across_A": 3.04, "contact_potential_eV": 1.93}, "standard_errors": {}, "definitions": {"work_of_separation_J_per_m2": "The energy to part the interface into two relaxed slabs, with the film still strained.", "shortest_distance_across_A": "The shortest distance between an atom of the substrate and one of the film.", "contact_potential_eV": "The film's work function less the substrate's, on the bare faces that join."}, "search": ["the learned potential PET-MAD, with D3's dispersion, relaxed 32 placings of 2 pairs of endings, and has a work of separation of 2.37 J/m² for this one", "LaCu₂ ends, before relaxing and in one cell of its face, in La, Cu₂ at 1.9 Å", "Bi₃Se₄ ends, before relaxing and in one cell of its face, in Se, Bi at 1.4 Å"], "other_endings": ["in the same DFT with LaCu₂ ending in Cu₂, La at 1.9 Å, which ranks 0.98 J/m² behind: contact potential +0.35 eV and work of separation 1.14 J/m², with a bare work function of 4.33 eV for LaCu₂ and Se–Cu nearest across (its joined cell's furthest atom, of Se, moved 1.82 Å; less sure, for a rearranged joined cell)"], "bonding": "shortest distance across 3.04 Å (Se–La, the film's atom first); contacts within 1.17 times their covalent radii and 0.7 Å of both atoms' shortest: Se–La 18.9 per nm² at 3.04–3.06 Å", "structure": {"cell_A": [[4.283, 0.0, 0.0], [-2.142, 3.709, 0.0], [0.0, 0.0, 35.84]], "symbols": "Cu Cu La Cu Cu La Cu Cu La Se Bi Se Bi Se Bi Se", "substrate_atoms": 9, "positions_from_the_learned_potential_A": [[0.0, 2.48, 6.93], [2.15, 1.25, 6.93], [0.01, 0.0, 8.69], [-0.0, 2.48, 10.61], [2.14, 1.24, 10.61], [-0.01, 0.02, 12.48], [0.02, 2.52, 14.34], [2.17, 1.29, 14.37], [0.05, 0.07, 16.32], [-1.76, 3.6, 28.91], [0.39, 2.36, 27.49], [2.53, 1.13, 25.48], [-1.75, 3.6, 23.82], [0.33, 2.39, 22.2], [3.36, 0.65, 20.09], [0.05, 2.55, 18.03]], "relaxed_positions_A": [[0.0, 2.48, 6.93], [2.15, 1.25, 6.93], [0.01, 0.0, 8.69], [-0.0, 2.48, 10.61], [2.14, 1.24, 10.61], [0.0, 0.02, 12.45], [0.04, 2.52, 14.36], [2.18, 1.28, 14.38], [0.08, 0.06, 16.31], [-1.84, 3.65, 28.99], [0.31, 2.41, 27.56], [2.45, 1.17, 25.55], [-1.83, 3.65, 23.89], [0.29, 2.42, 22.31], [3.41, 0.62, 20.12], [0.07, 2.54, 18.09]], "largest_force_eV_per_A": 0.022}, "notes_on_the_results": {"warnings": ["The joined cell has rearranged, moving an atom of Se in Bi₃Se₄ by 2.3 Å, and another search could end elsewhere.", "In the joined cell, through much of the slab of Bi₃Se₄, some distances between neighbours have changed by about 1.0 Å beyond any strain, so it may no longer have the structure that is named."]}, "run_times": ["structure search with the learned potential PET-MAD and D3 (16 atoms): 77 s on 16 vCPUs (Intel Xeon).", "r²SCAN+rVV10 relaxation of a slab in our DFT code, 2 runs (7 to 16 atoms): 18 to 77 s each on 16 vCPUs (AMD EPYC, Intel Xeon).", "r²SCAN+rVV10 single point of a slab in our DFT code, 2 runs (7 to 16 atoms): 17 to 52 s each on 16 vCPUs (Intel Xeon).", "r²SCAN+rVV10 relaxation of a slab in our DFT code, 3 runs (9 to 16 atoms): 19 to 718 s each on 16 vCPUs (AMD EPYC, Intel Xeon).", "r²SCAN+rVV10 single point of a slab in our DFT code, 3 runs (9 to 16 atoms): 32 to 106 s each on 16 vCPUs (AMD EPYC)."]}